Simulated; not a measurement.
{"formula": "Pd9ZnBi2", "space_group": "P4/mmm", "property": "orbital make-up of the electronic states", "method": {"name": "r²SCAN, with Löwdin's projections of the states", "program": "our DFT code", "known_error": "In our tests on 61 crystals, our DFT code and VASP agreed within 0.05 eV on a centre and 1 point on a share nine times in ten, but another choice of orbitals often changes a share by 10 to 60% of itself, and typically moves a centre by 0.1 eV, or by 0.3 for an early metal's d and 0.7 for a metal's p."}, "notes": ["Our DFT code projects the states on free atoms' orbitals, made orthogonal by Löwdin's method, and our own script averages over energy, so counts and shares are approximate.", "A shell's centre is the mean energy of the middle 80% of its filled states, over all its element's atoms, and its marks are the means around their 10% and 90% points. Its count includes its share of the bonds, so a formally empty shell has one too.", "In our tests against measurement (in arXiv:1505.05245 and arXiv:2007.11150), r²SCAN put the d states of Zn and Cd 1.6 to 3.2 eV too high.", "Energies are from the Fermi level, and states are counted down to −12 eV, or −17 for Zn 3d, Bi 6s and Bi 6p. A shell may have gaps between its marks, so its centre is a mean and needn't be a level. Weight in a distant band can pull a mark far out, and the centre too.", "Densities of states are of both spins, and are converged to about 5%, except beside narrow peaks and in dips. Those at the Fermi level are averaged over about 0.1 eV, so beside a steep edge they take in its tail.", "The rest of the states lies in shells that aren't named, such as most elements' outer s, or in no orbital, as between the atoms. Most metals' empty p shells aren't projected on, so their neighbours' counts and shares take in part of that weight.", "These states are calculated without spin–orbit coupling, which would split Bi 6p."], "values": {"filled_shells": {"Pd 4d": {"electrons_per_atom": 9.4, "centre_eV": -2.59, "lower_mark_eV": -4.5, "upper_mark_eV": -0.9}, "Zn 3d": {"electrons_per_atom": 10.0, "centre_eV": -6.86, "lower_mark_eV": -6.9, "upper_mark_eV": -6.4}, "Bi 6s": {"electrons_per_atom": 1.7, "centre_eV": -11.19, "lower_mark_eV": -12.5, "upper_mark_eV": -2.1}, "Bi 6p": {"electrons_per_atom": 2.9, "centre_eV": -4.58, "lower_mark_eV": -6.1, "upper_mark_eV": -1.5}}, "states_at_the_fermi_level_per_eV_per_atom": 0.29, "mean_states_per_eV_per_atom_in_ranges_from_the_fermi_level": {"−1.5 to 0 eV": 1.2, "−0.3 to 0 eV": 0.69, "0 to 0.3 eV": 0.15, "0 to 1.5 eV": 0.36}, "shares_at_the_fermi_level_percent": {"Pd 4d": 84, "Bi 6p": 6, "the rest": 9}, "states_at_the_fermi_level_per_eV_per_atom_of_its_element": {"Pd 4d": 0.32, "Zn 3d": 0.003, "Bi 6s": 0.007, "Bi 6p": 0.11}}, "structure": {"cell": {"a": 4.042, "c": 11.973}, "sites": [["Pd", "1a", 0, 0, 0], ["Pd", "2e", 0, 0.5, 0.5], ["Pd", "2g", 0, 0, 0.3323], ["Pd", "4i", 0, 0.5, 0.1537], ["Zn", "1c", 0.5, 0.5, 0], ["Bi", "2h", 0.5, 0.5, 0.3194]], "relaxed_in": "r²SCAN", "starting_structure": "a calculated one from the Alexandria database"}, "ground_state": {"method": "r²SCAN", "program": "our DFT code", "energy_above_hull_meV_per_atom": 1, "magnetic_order": "none"}, "notes_on_the_results": {"notes": ["Within 1.5 eV of the Fermi level the density of states, per eV and atom and averaged over about 0.1 eV, is highest (1.95) at the lower end of that range. Within 1.5 eV of the Fermi level it is lowest (0.14) at +0.15 eV."]}, "run_times": {"this_property": ["Our DFT code, r²SCAN single point with density of states (12 atoms, 243 k-points, 1,536-point k-mesh for the density of states): 21 s on 16 vCPUs (AMD EPYC)."]}}